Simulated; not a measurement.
{"formula": "Cs2Hg2PtBr8", "space_group": "C2/m", "property": "Bader charges", "method": {"name": "r²SCAN+rVV10, with Bader's analysis of the density", "program": "our DFT code", "known_error": "In our tests on over 100 crystals, our DFT code's and VASP's mean charges of an element differed by 0.01 e in the median, and by about 0.3 e at most, in perchlorates, where our DFT code's match a calculation with all the electrons."}, "notes": ["A Bader charge is not an oxidation state: in a salt it's usually smaller, and in an alloy it also counts how the atoms share the space.", "Our own script averages the atoms' charges, and gives any maximum of the density on a bond between two like atoms of a non-metal or metalloid to those atoms.", "The values leave out spin–orbit coupling.", "The remaining notes are on the crystal's structure and ground state.", "In our tests on compounds of Rh, Ir, Pd, Pt or Au with oxygen or a halogen, the gap in r²SCAN+rVV10 was typically 30 to 50% narrower than HSE06's, which may itself be too wide.", "With spin–orbit coupling a gap in r²SCAN+rVV10 is usually too narrow, so it needn't be nearer the real one than the gap without."], "structure": {"cell": {"a": 12.356, "b": 7.148, "c": 10.469, "beta": 111.46}, "sites": [["Cs", "4i", 0.3891, 0, 0.1695], ["Hg", "4i", 0.1288, 0, 0.3979], ["Pt", "2a", 0, 0, 0], ["Br", "4i", 0.0873, 0, 0.692], ["Br", "4i", 0.3442, 0, 0.5071], ["Br", "8j", 0.1281, 0.24, 0.1444]], "relaxed_in": "r²SCAN+rVV10", "starting_structure": "a calculated one, made by putting other elements into a structure from the Materials Project or the Crystallography Open Database and relaxing it with the learned potential PET-OMat"}, "values": {"mean_charges_e": {"Cs": 0.85, "Hg": 0.72, "Pt": 0.32, "Br": -0.43}, "mean_basin_volumes_Å3": {"Cs": 36.7, "Hg": 24.4, "Pt": 24.1, "Br": 35.5}}, "ground_state": {"method": "r²SCAN+rVV10", "program": "our DFT code", "energy_above_hull_meV_per_atom": 21, "magnetic_order": "none"}, "run_times": {"this_property": ["Our DFT code, r²SCAN+rVV10 single point with Bader charges (13 atoms, 96 k-points): 20 s on 16 vCPUs (Intel Xeon)."]}}